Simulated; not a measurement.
{"material": "Im-3m Ra(110) on P6/mmm TaB₂(10-11)", "family": "joints between two conductors", "design": {"substrate": "TaB2", "film": "Ra", "fit": 1}, "method": "One abrupt interface between two stoichiometric slabs in vacuum, at 0 K, with the film strained to the substrate. Indices are on the axes of each space group's standard setting. Each crystal was relaxed beforehand in r²SCAN+rVV10 in VASP. The learned potential PET-MAD ranked its faces and endings, and with D3 chose the arrangement, and but for magnetic metals and some other magnets set the film's thinning and inner displacements and each slab's far face, which DFT holds as they are. r²SCAN+rVV10 in our DFT code (PAW, 480 eV, dipole correction) relaxed up to 6 Å on each side of the interface, and the same atoms of each slab alone, for up to three pairs of endings. The values are those of the pair with the highest work of separation less the cost of its two cuts, which is the potential's less what the bare slabs gain in DFT.", "check_against_measurements": {"summary": "The works were compared with published values for 30 pairs. The 6 pairs of solid elements, whose values rest on estimated surface energies, were 0.27 J/m² off (root mean square), but the 24 of a metal on a carbide, nitride or boride, mostly measured as liquid drops and then raised by 28% (the median by which the solid metals' calculated surface energies exceed their liquids' measured surface tensions), were 1.3 J/m² too high on average, and their differences hardly beat predicting none (1.15 against 1.26 J/m²). The work functions of 41 faces, nearly all of elements, were 0.31 eV off, and 0.11 eV too low on average. Works between other compounds, and the distance, are unchecked. About a fifth of the library was added after this comparison: most of its magnets, ordered alloys and semimetals, every crystal of over 24 atoms, and those with Pr, Nd or a noble gas.", "properties": {"work of separation": {"bar": "missed, with an error in a change of 1.18 J/m², against a bar of 0.45 and 1.44 for predicting no change", "least_change_taken_as_resolved": "1.45 J/m²"}, "contact potential": {"bar": "missed, with an error in a change of 0.41 eV, against a bar of 0.30 and 0.82 for predicting no change", "least_change_taken_as_resolved": "0.45 eV"}}}, "warnings": ["Nothing tests how far the two crystals would react in time, or whether this interface could be grown. Other faces, endings or oxygen contents can give very different values."], "substrate": {"formula": "TaB2", "space_group": "P6/mmm", "lattice_lengths_A": [3.082, 3.082, 3.31], "face": "(10-11)", "cells_in_the_ending": 1, "outer_planes_before_relaxing": "B, Ta at 0.3 Å, B at 0.7 Å, B at 2.1 Å", "on_the_relaxed_bare_face": "each element's outermost atom lies at a depth of 0.0 Å for B and 0.4 Å for Ta", "bare_work_function_eV": 4.5}, "film": {"formula": "Ra", "space_group": "Im-3m", "lattice_lengths_A": [5.197, 5.197, 5.197], "face": "(110)", "cells_in_the_ending": 1, "outer_planes_before_relaxing": "Ra, Ra at 3.7 Å", "note": "The lattice lengths are the unstrained crystal's, and the bare levels the strained film's.", "bare_work_function_eV": 2.35}, "fit": "2 cells of Ra(110) on 3 of TaB₂(10-11), with [1-11] along [2-1-1-3], in 39.3 Å² and 62 atoms; the film is strained by +2.7% and +0.2% in the plane and +0.2% along its normal", "values": {"work_of_separation_J_per_m2": 1.62, "shortest_distance_across_A": 2.88, "contact_potential_eV": -2.15}, "standard_errors": {}, "definitions": {"work_of_separation_J_per_m2": "The energy to part the interface into two relaxed slabs, with the film still strained.", "shortest_distance_across_A": "The shortest distance between an atom of the substrate and one of the film.", "contact_potential_eV": "The film's work function less the substrate's, on the bare faces that join."}, "search": ["the learned potential PET-MAD, with D3's dispersion, relaxed 32 placings, and has a work of separation of 1.78 J/m² for this one", "TaB₂ ends, before relaxing and in one cell of its face, in B, Ta at 0.3 Å, B at 0.7 Å, B at 2.1 Å"], "other_endings": [], "bonding": "shortest distance across 2.88 Å (Ra–B, the film's atom first); contacts within 1.17 times their covalent radii and 0.7 Å of both atoms' shortest: Ra–B 15.3 per nm² at 2.88–3.53 Å", "structure": {"cell_A": [[1.541, 4.252, 0.0], [-7.705, 4.252, 0.0], [0.0, 0.0, 38.4]], "symbols": "B Ta B B Ta B B Ta B B Ta B B Ta B B Ta B B Ta B B Ta B B Ta B B Ta B B Ta B B Ta B B Ta B B Ta B B Ta B B Ta B B Ta B B Ta B Ra Ra Ra Ra Ra Ra Ra Ra", "substrate_atoms": 54, "positions_from_the_learned_potential_A": [[-4.62, 6.09, 6.63], [-3.08, 4.31, 7.04], [-3.08, 6.74, 6.91], [-4.62, 3.59, 8.67], [-4.62, 6.02, 9.03], [-6.16, 4.18, 9.35], [-3.08, 5.32, 10.74], [-4.62, 3.48, 11.08], [-4.62, 5.88, 11.43], [-4.62, 7.0, 12.82], [-3.08, 5.15, 13.16], [-4.62, 3.3, 13.51], [-4.62, 4.44, 14.89], [-4.62, 6.85, 15.22], [-3.08, 5.03, 15.56], [-3.08, 6.13, 17.22], [-4.62, 4.33, 17.2], [-4.63, 6.77, 17.65], [0.0, 1.84, 6.63], [-6.16, 4.31, 7.04], [-6.16, 6.74, 6.91], [-6.16, 7.84, 8.67], [0.0, 1.77, 9.03], [0.0, 4.18, 9.35], [-6.16, 5.32, 10.74], [-6.16, 7.73, 11.08], [0.0, 1.63, 11.43], [-0.0, 2.75, 12.82], [-6.16, 5.15, 13.16], [-6.16, 7.56, 13.51], [0.0, 0.19, 14.9], [-0.0, 2.6, 15.24], [-6.17, 5.03, 15.56], [-6.17, 6.14, 17.2], [0.01, 0.08, 17.21], [0.0, 2.5, 17.73], [-3.08, 1.84, 6.63], [0.0, 4.31, 7.04], [-1.54, 2.49, 6.91], [-1.54, 3.59, 8.67], [-3.08, 1.77, 9.03], [-3.08, 4.18, 9.35], [-1.54, 1.07, 10.74], [-1.54, 3.48, 11.08], [-1.54, 5.88, 11.43], [-3.08, 2.75, 12.82], [-1.54, 0.9, 13.16], [-1.54, 3.3, 13.52], [-1.54, 4.44, 14.9], [-3.08, 2.6, 15.23], [-0.0, 5.03, 15.57], [-1.54, 1.9, 17.17], [-1.55, 4.32, 17.21], [-3.09, 2.5, 17.71], [-2.46, 4.63, 31.77], [-0.89, 2.52, 27.86], [-2.69, 4.22, 24.01], [-1.55, 1.66, 20.23], [-7.09, 4.63, 31.77], [-3.98, 6.77, 27.86], [-7.27, 4.72, 24.26], [-4.57, 6.68, 20.54]], "relaxed_positions_A": [[-4.62, 6.09, 6.63], [-3.08, 4.31, 7.04], [-3.08, 6.74, 6.91], [-4.62, 3.59, 8.67], [-4.62, 6.02, 9.03], [-6.16, 4.18, 9.35], [-3.08, 5.32, 10.74], [-4.62, 3.48, 11.08], [-4.62, 5.88, 11.43], [-4.62, 7.0, 12.82], [-3.08, 5.16, 13.15], [-4.62, 3.31, 13.51], [-4.63, 4.46, 14.91], [-4.62, 6.87, 15.21], [-3.08, 5.05, 15.58], [-3.07, 6.17, 17.24], [-4.62, 4.35, 17.2], [-4.61, 6.81, 17.56], [0.0, 1.84, 6.63], [-6.16, 4.31, 7.04], [-6.16, 6.74, 6.91], [-6.16, 7.84, 8.67], [0.0, 1.77, 9.03], [0.0, 4.18, 9.35], [-6.16, 5.32, 10.74], [-6.16, 7.73, 11.08], [0.0, 1.63, 11.43], [0.0, 2.75, 12.82], [-6.16, 5.16, 13.15], [-6.16, 7.57, 13.52], [0.0, 0.21, 14.92], [0.0, 2.62, 15.24], [-6.16, 5.06, 15.58], [-6.16, 6.17, 17.28], [0.02, 0.1, 17.24], [0.01, 2.54, 17.67], [-3.08, 1.84, 6.63], [0.0, 4.31, 7.04], [-1.54, 2.49, 6.91], [-1.54, 3.59, 8.67], [-3.08, 1.77, 9.03], [-3.08, 4.18, 9.35], [-1.54, 1.07, 10.74], [-1.54, 3.48, 11.08], [-1.54, 5.88, 11.43], [-3.08, 2.75, 12.82], [-1.54, 0.9, 13.16], [-1.54, 3.31, 13.52], [-1.54, 4.47, 14.93], [-3.08, 2.62, 15.23], [0.0, 5.05, 15.6], [-1.53, 1.93, 17.18], [-1.55, 4.36, 17.23], [-3.08, 2.53, 17.67], [-2.69, 4.35, 31.76], [-1.12, 2.24, 27.86], [-2.67, 4.35, 24.24], [-1.48, 1.95, 20.32], [-7.31, 4.35, 31.76], [-4.2, 6.49, 27.86], [-7.31, 4.35, 24.22], [-4.49, 6.27, 20.38]], "largest_force_eV_per_A": 0.058}, "run_times": ["structure search with the learned potential PET-MAD and D3 (62 atoms): 86 s on 16 vCPUs (Intel Xeon).", "r²SCAN+rVV10 relaxation of a slab in our DFT code, 2 runs (8 to 62 atoms): 110 to 1,841 s each on 16 vCPUs (Intel Xeon).", "r²SCAN+rVV10 single point of a slab in our DFT code, 2 runs (8 to 62 atoms): 34 to 556 s each on 16 vCPUs (Intel Xeon).", "r²SCAN+rVV10 relaxation of a slab in our DFT code (54 atoms): 50 s on 16 vCPUs (AMD EPYC).", "r²SCAN+rVV10 single point of a slab in our DFT code (54 atoms): 38 s on 16 vCPUs (AMD EPYC)."]}